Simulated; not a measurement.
{"formula": "Ga3O3(AsO4)", "space_group": "R3m", "property": "electronic permittivity and Born charges", "method": {"name": "HSE06 perturbation theory, with the ions held, on the structure from r²SCAN", "program": "dft", "known_error": "In our tests of HSE06 on 19 crystals without moments, the electronic permittivity was typically 2% from the measured one, and at worst 35% too low."}, "notes": ["The indices and the reflectance, at normal incidence, hold well below the gap and above the vibrations, and the polarisability is by Clausius and Mossotti's relation. A single permittivity is a mean over directions, and the single index and the reflectance follow from the mean electronic permittivity. The principal indices are listed lowest first, and the birefringence is their spread.", "Tensors have x along a and y in the plane of a and b, and a Born tensor is that of the atom at its site's listed position, with a row for each direction of the field. An element's sites are numbered in the structure's order.", "The structure's stability wasn't tested in HSE06.", "The remaining notes are on the crystal's structure and ground state.", "The gap in r²SCAN is typically 20 to 30% too narrow, by our tests."], "structure": {"cell": {"a": 8.02, "c": 6.842}, "sites": [["Ga", "9b", 0.1281, 0.8719, 0], ["As", "3a", 0, 0, 0.5887], ["O", "3a", 0, 0, 0.8407], ["O", "9b", 0.2064, 0.7936, 0.7751], ["O", "9b", 0.2168, 0.7832, 0.2048]], "relaxed_in": "r²SCAN", "starting_structure": "a calculated one, made by putting other elements into a structure from the Materials Project or the Crystallography Open Database and relaxing it with the learned potential PET-OMat"}, "values": {"electronic_permittivity": 3.3, "refractive_index": 1.82, "principal_refractive_indices": [1.812, 1.818, 1.818], "birefringence": 0.006, "reflectance_below_the_gap": 0.084, "electronic_polarisability_Å3_per_formula_unit": 13.2, "electronic_permittivity_tensor": [[3.3, 0, 0], [0, 3.3, 0], [0, 0, 3.28]], "born_charges_e": [{"site": "Ga", "mean": 3.23, "tensor": [[3.36, -0.24, 0.23], [-0.24, 3.08, -0.13], [0.09, -0.05, 3.24]]}, {"site": "As", "mean": 3.79, "tensor": [[3.76, 0, 0], [0, 3.76, 0], [0, 0, 3.84]]}, {"site": "O1", "mean": -2.12, "tensor": [[-1.74, 0, 0], [0, -1.74, 0], [0, 0, -2.89]]}, {"site": "O2", "mean": -1.99, "tensor": [[-1.95, -0.1, 0.47], [-0.1, -2.07, -0.27], [0.49, -0.28, -1.94]]}, {"site": "O3", "mean": -1.79, "tensor": [[-2.21, 0.57, -0.57], [0.57, -1.55, 0.33], [-0.61, 0.35, -1.61]]}]}, "ground_state": {"method": "r²SCAN", "program": "dft", "energy_above_hull_meV_per_atom": 16, "magnetic_order": "none"}, "run_times": {"this_property": ["HSE06 single point (11 atoms, 3×3×3 k-mesh): 7 s on 16 vCPUs (Intel Xeon).", "HSE06 DFPT permittivity and Born charges with their ground state (11 atoms, 3×3×3 k-mesh, further k-points of its own for the field's response): 33 s on 16 vCPUs (Intel Xeon).", "Together these used 11 vCPU-minutes."]}}